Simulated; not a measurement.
{"formula": "TlHg2UF6", "space_group": "Fm-3m", "property": "magnetic ordering temperature, exchange couplings and magnons", "method": {"name": "r²SCAN+U (U = 1 eV on uranium) fit to collinear orders' energies, with a classical Monte Carlo", "program": "The DFT code and UppASD 6.0.2", "known_error": "Our tests had too few crystals with such spins to give its error."}, "notes": ["These values belong to the calculated collinear order, which may well not be the real one, and another order would have others.", "The couplings are from the energies of collinear orders, with the relaxed crystal held. 8 runs were made, in cells of up to 40 atoms. The k-meshes have 12 to 36 points.", "The Curie–Weiss temperature is much rougher than an ordering temperature, and can have the wrong sign where couplings compete.", "With the same couplings, quantum spins S would have mean-field and Curie–Weiss temperatures (S + 1)/S times as large as these classical ones.", "With a U the couplings and magnons may still be too strong. Classical spins order too low, which can hide that in the temperature.", "The remaining notes are on the crystal's structure and ground state.", "The ground state's moments on uranium are the spins alone, without the orbital moments that spin–orbit coupling brings. The real moments on uranium, and their order, may be quite different, or they may vanish.", "In our tests on UO₂, CeO₂ and CeF₃, the gap in r²SCAN+U was about 1 to 3 eV too narrow (against the measured gaps in Chen and Kaltsoyannis, J. Phys. Chem. C 126, 11426, 2022; Lukens et al., Chemical Science, 2023; and Itoh et al., Journal of Luminescence, 2009).", "With spin–orbit coupling a gap in r²SCAN+U is usually too narrow, so it needn't be nearer the real one than the gap without.", "r²SCAN+U can choose the wrong magnetic order, or give one to a crystal that really has none."], "caution": "Some of these results are doubtful; see the notes after them.", "values": {"curie_temperature_K": null}, "structure": {"cell": {"a": 9.83}, "sites": [["Tl", "4a", 0, 0, 0], ["Hg", "8c", 0.25, 0.25, 0.25], ["U", "4b", 0.5, 0.5, 0.5], ["F", "24e", 0.288, 0, 0]], "relaxed_in": "r²SCAN+U (U = 1 eV on uranium)", "starting_structure": "a calculated one from the Alexandria database"}, "ground_state": {"method": "r²SCAN+U", "program": "dft", "energy_above_hull_meV_per_atom": 86, "magnetic_order": "ferromagnetic", "kind_of_order_is_decided_in_this_method": false}, "notes_on_the_results": {"notes": ["The fit is too poor for any of the figures below to be given as a value. Such a misfit comes from couplings of more than two spins, from orbitals that are filled differently in different orders, or from longer couplings than could be fitted.", "They are fitted to E = −Σ J e·e over pairs of unit vectors, so a positive J favours parallel spins. There is 1 coupling, out to 7.0 Å, which takes in those of longer bonds. The fit misses the energies by 0.02 meV per spin, where those energies span 0.12 meV per spin. The spins are U 1.0 μB, by the orders' net moments. Spin–orbit coupling is left out, and the functional describes the f moments of U badly, so what follows may be far from the truth.", "The chief couplings in meV, each with the first atom's number of such neighbours: U–U −0.01 (12 at 6.95 Å).", "All of one atom's couplings add up to: U −0.16 meV.", "Cooled in UppASD, the model ends in a spiral or canted state, 0.11 meV per spin below this order. In that state the U–U pairs at 6.95 Å that are parallel in this order have a mean cosine of −0.33.", "In a classical Monte Carlo (UppASD) the cooled state orders at 0.07 K, against 0.21 K in mean field. That state isn't the collinear order that was calculated. In one direction its order has next to no stiffness, since its layers or chains are hardly coupled or since couplings cancel, and a lone layer or chain of such spins never quite orders. So the Monte Carlo's figure is only an estimate: the temperature at which the order spreads across the finite sample that was simulated, or across one of its layers. Whether and where the real crystal orders would depend on its anisotropy and on quantum fluctuations, which are left out. The Curie–Weiss temperature is −0.64 K for these classical spins.", "The remaining notes are on the crystal's structure and ground state.", "The magnetic order is undecided, since the lowest states are too close to rank with confidence.", "The gap depends on the order: in r²SCAN+U and on the same k-points, another state, with opposed spins and no net moment, has a gap that is 0.06 eV wider."]}, "run_times": {"this_property": ["r²SCAN+U single point, 4 runs (20 atoms, spin-polarised): from 38 s (25 k-points) to 65 s (36 k-points) on 4 vCPUs (Intel Xeon), summing to 3.3 min.", "r²SCAN+U single point, 4 runs (40 atoms, spin-polarised): from 48 s (12 k-points) to 1.9 min (16 k-points) on 16 vCPUs (Intel Xeon), summing to 5.2 min.", "UppASD, classical Heisenberg Monte Carlo temperature scan with the model's ground state (1 spin and 6 couplings per cell, supercells of some thousands of spins): 45 s on 16 vCPUs (AMD EPYC).", "Together these used 1.8 vCPU-hours."]}}